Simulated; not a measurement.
{"formula": "Na2Y2B2TeO10", "space_group": "P2_1/c", "property": "large polarons", "method": {"name": "r²SCAN, by Fröhlich's model and Feynman's solution of it, from the band masses, the Born charges and the vibrations at Γ", "program": "dft", "known_error": "In our tests on six simple semiconductors and halides, the electrons' coupling lay within 20% of the value that follows from measurements in five (listed by Devreese, arXiv:cond-mat/0004497) and was half of it in CuCl (whose measured phonon we took from memory), and holes, edges of d or f bands and compounds of Pb, Bi or Po weren't tested."}, "notes": ["Spin–orbit coupling is left out. Where an edge is made of the levels of Te, other than s levels, it can change that carrier's mass severalfold, and the other values change with the mass.", "Masses are in electron masses, at the polar phonons' energy from each band edge, and α is the Fröhlich coupling. The model leaves out short-range forces, which can trap a carrier whatever its α.", "Here k is in the reciprocal vectors of the cell that is given.", "The remaining notes are on the crystal's structure and ground state.", "The gap in r²SCAN is typically 20 to 30% too narrow, by our tests."], "caution": "Some of these results are doubtful; see the notes after them.", "structure": {"cell": {"a": 6.29, "b": 9.968, "c": 6.743, "beta": 104.03}, "sites": [["Na", "4e", 0.4122, 0.1098, 0.8331], ["Y", "4e", 0.1262, 0.6667, 0.0229], ["B", "4e", 0.3373, 0.1, 0.3708], ["Te", "2a", 0, 0, 0], ["O", "4e", 0.0086, 0.1492, 0.8237], ["O", "4e", 0.1595, 0.6156, 0.3639], ["O", "4e", 0.2013, 0.0609, 0.4907], ["O", "4e", 0.2914, 0.0592, 0.1635], ["O", "4e", 0.4824, 0.6751, 0.0589]], "relaxed_in": "r²SCAN", "starting_structure": "a measured one from the Crystallography Open Database"}, "values": {"electron_frohlich_coupling": 2.77, "electron_polaron_binding_meV": 181, "electron_polaron_mass_m_e": 1.3, "hole_frohlich_coupling": null, "hole_polaron_binding_meV": null, "hole_polaron_mass_m_e": null, "mean_longitudinal_polar_phonon_meV": 63}, "ground_state": {"method": "r²SCAN", "program": "dft", "energy_above_hull_meV_per_atom": 0, "magnetic_order": "none"}, "notes_on_the_results": {"notes": ["ε∞ is 3.17 and ε₀ is 9.69, and 1/ε∞ − 1/ε₀, as a mean over directions, is 0.211. The longitudinal polar modes that screen most lie between 28 and 154 meV. One mean stands for them only roughly.", "Electrons, at Γ: the conductivity mass is 0.71, and α uses ⟨√m⟩² = 0.72. Summed over the polar modes, α is 2.77, and with a mean phonon of 63 meV the length √(ħ/2mω) is 9.2 Å. The polaron is bound by 181 meV, and its mass is 1.3.", "Holes, at the zone-boundary point k = (0, 0.5, 0.5): the conductivity mass is 8.5, and α uses ⟨√m⟩² = 15, over 2 bands. Summed over the polar modes, α is 12.82, and with a mean phonon of 62 meV the length √(ħ/2mω) is 2.0 Å. The polaron is bound by 1270 meV, and its mass is 2700. The bands' mixing, which is left out, would make the polaron heavier. By direction and band, the masses run from about 6.0 to 190 or more, so one mass stands for them only roughly. The polaron's binding and mass are unsure, since so strongly coupled a carrier may well trap itself and hop, which a large polaron's model doesn't describe. None of these numbers for the holes counts as a value, since in r²SCAN another valley at a point near k = (0.09, 0.02, −0.28), or a flat stretch of the band, lies within 0.05 eV of their edge, and the model leaves that out."]}, "run_times": {"this_property": ["r²SCAN DFPT Γ-point phonons, permittivity and Born charges with their ground state (34 atoms, 24 k-points, further k-points of its own for the field's response): 76 s on 16 vCPUs (AMD EPYC).", "r²SCAN single point with band energies, 4 runs (34 atoms, 24 k-points): from 9 s (bands at 15 k-points) to 40 s (bands at 105 k-points) on 16 vCPUs, summing to 81 s.", "Together these used 42 vCPU-minutes."]}}